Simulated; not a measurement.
{"conductor": "Al3Sc (L12)", "boundary": "Σ5 (210)[001] symmetric tilt boundary", "disorientation_deg": 36.9, "guest": "Mg in place of Al", "series": ["The resistance that guests add to the Σ5 (210)[001] symmetric tilt boundary of Al3Sc (L12)", "The resistance that Mg adds to conductors' grain boundaries"], "method": "Landauer transmission at zero bias between two semi-infinite perfect crystals, from plane-wave PAW DFT in our DFT code, in r²SCAN, PBEsol and LAK (the meta-GGA of Lebeda, Aschebrock and Kümmel), all on one structure. The junction's potential comes from a slab of 106 atoms, with about 15 Å or more of each crystal, k-points that span 38 Å or more, a Gaussian smearing of 0.1 eV and no search for lower electronic states. Each crystal's potential comes from a bulk run of its own. The plane waves fade out smoothly around 330 eV in r²SCAN, 300 eV in PBEsol and 570 eV in LAK. The conductance per area, G, is averaged over the electrons' energies at 300 K, with the atoms at rest, and is summed over 1,036 inequivalent k-points in r²SCAN, which the program refined. With G₁ and G₂ the perfect crystals' ballistic conductances, the specific resistance is 1/G − (1/G₁ + 1/G₂)/2, a formula that takes the arriving electrons' directions to be randomised. 1 fΩ m² is 10⁻¹⁵ Ω m². Those sizes and methods are of the cell with 2.68 guests per nm². The clean boundary has the same cutoffs, in its own repeat.", "structure_found_by": "The clean boundary is flat, ordered and at 0 K. 1,721 trials on interatomic potentials, ranked by the learned potential PET-MAD, proposed its forms, at the crystal's own composition. r²SCAN relaxed the best in a periodic bicrystal, whose boundaries are about 13 Å apart, and this is the lowest that ended soundly, or the simplest that ties with it. It was then set between two perfect crystals at r²SCAN's lattice, which were held at the offset of that bicrystal's grains, and r²SCAN relaxed the 20 Å between them again, in a slab with about 7 Å or more of each. At 0.89 guests per nm², a learned potential proposed the guest's sites, r²SCAN relaxed 6 of them, and the lowest sound one was taken. Each denser cell starts from that site in a smaller repeat, with no new search, so it needn't be the lowest form at its coverage, and whether it would form wasn't calculated. Every cell was relaxed as a bicrystal with guests at one of its two boundaries, whose grains could part and slide, and then between perfect crystals as the clean one was. The guests are an ordered array, and not a random one. The dilute guest had no moment over 0.1 μB, so no cell has spin.", "tests": "On 15 ordered grain boundaries in 11 conductors, 25 Å of each crystal in the slab changed the resistance by at most 0.5%. Relaxing a region about 10 Å thicker around each of those boundaries changed its resistance by at most 2%. As a second code, SIESTA with TBtrans repeated 200 of our smaller ordered boundaries in PBEsol, on the same structures and by the same formula. Of those, 95 had a guest, and 183 were drawn at random. It gave no result on 2 more. Our DFT code's whole resistance differed from SIESTA's by a median 1.3%, and by at most 20%. In seven null tests, in which the guest was the host's own atom in a shaken supercell, the resistance came within 1.5% of the clean boundary's, and our margin for a real change is twice that. Without the refined run, what the guests add in the main method moved by a median 0.2% of the clean boundary's resistance, and by at most 3%, in 51 cells of 19 cases. A null test at copper's coherent twin was then 3.6% off, so without that run the margin is 7% at a boundary that reflects under a tenth.", "lab_check": "We found no usable measurement of what a known amount of an impurity adds to a boundary's resistance. On elemental metals' clean boundaries this method missed its lab check, as in earlier studies, since real polycrystals resisted up to several times as much.", "the_dilute_site": {"about": "In r²SCAN, PBEsol and RPBE, on r²SCAN's structures, scaled to each method's lattice, at a fixed length and at 0 K. A negative energy favours the boundary over the guest's lowest such site in the bulk. In 20 tests, twice the area moved such an energy by about 0.04 eV on average (3 to 6% of the mean size), and by 0.2 eV at most. The lab check above isn't of these energies.", "sort": "in place of Al", "distance_from_the_boundary's_plane_A": 2.82, "segregation_energy_eV": {"r²SCAN": -0.19, "PBEsol": -0.18, "RPBE": -0.16}}, "by_coverage": [{"guests_per_nm2": 0.89, "guests'_spacing_along_their_rows_and_between_those_A": [9.1, 12.3], "doubts": ["Some of these results are doubtful; see the notes after them."], "results": {"r²SCAN": {"specific_resistance_fOhm_m2": 1.64, "conductance_per_fOhm_m2": 0.2963, "perfect_crystal's_ballistic_conductance_per_fOhm_m2": 0.576, "percent_of_channels_reflected": 48.6, "program's_estimate_of_the_k_sum's_error_in_the_conductance_percent": 0.7}, "PBEsol": {"specific_resistance_fOhm_m2": 1.58, "conductance_per_fOhm_m2": 0.3026, "perfect_crystal's_ballistic_conductance_per_fOhm_m2": 0.579, "percent_of_channels_reflected": 47.7, "program's_estimate_of_the_k_sum's_error_in_the_conductance_percent": 0.7}, "LAK": {"specific_resistance_fOhm_m2": 1.67, "conductance_per_fOhm_m2": 0.2932, "perfect_crystal's_ballistic_conductance_per_fOhm_m2": 0.574, "percent_of_channels_reflected": 49.0, "program's_estimate_of_the_k_sum's_error_in_the_conductance_percent": 0.7}}, "clean_boundary's_specific_resistance_fOhm_m2": {"r²SCAN": 1.54, "PBEsol": 1.48, "LAK": 1.56}, "added_resistance_fOhm_m2": {"r²SCAN": 0.1, "PBEsol": 0.1, "LAK": 0.11}, "added_as_percent_of_the_clean": {"r²SCAN": 7, "PBEsol": 7, "LAK": 7}, "agreement": "All 3 methods with a value have it raise the resistance, by 7%.", "in_r²SCAN": {"guest's_neighbours_within_1.25_times_its_shortest_bonds_A": {"Al": [2.8, 2.87, 2.89, 2.89, 2.93, 2.93, 2.93, 2.99], "Sc": [2.99, 2.99, 3.14, 3.14]}, "widening_over_the_clean_boundary_A": 0.04, "grains'_slide_from_the_start_A": 0.02, "largest_change_in_a_distance_under_3.5_A_from_the_start_A": 0.01, "guest's_Bader_charge_e": "left out, as the program doubted its basins"}, "notes_on_the_results": {"doubts": ["In r²SCAN and PBEsol and LAK this cell or the clean one lacks the second, refined self-consistent run, so their difference is less sure."]}}, {"guests_per_nm2": 2.68, "guests'_spacing_along_their_rows_and_between_those_A": [4.1, 9.1], "doubts": ["Some of these results are doubtful; see the notes after them."], "results": {"r²SCAN": {"specific_resistance_fOhm_m2": 1.79, "conductance_per_fOhm_m2": 0.2835, "perfect_crystal's_ballistic_conductance_per_fOhm_m2": 0.576, "percent_of_channels_reflected": 50.8, "program's_estimate_of_the_k_sum's_error_in_the_conductance_percent": 0.6}, "PBEsol": {"specific_resistance_fOhm_m2": 1.74, "conductance_per_fOhm_m2": 0.2881, "perfect_crystal's_ballistic_conductance_per_fOhm_m2": 0.579, "percent_of_channels_reflected": 50.2, "program's_estimate_of_the_k_sum's_error_in_the_conductance_percent": 0.6}, "LAK": {"specific_resistance_fOhm_m2": 1.83, "conductance_per_fOhm_m2": 0.2805, "perfect_crystal's_ballistic_conductance_per_fOhm_m2": 0.575, "percent_of_channels_reflected": 51.2, "program's_estimate_of_the_k_sum's_error_in_the_conductance_percent": 0.6}}, "clean_boundary's_specific_resistance_fOhm_m2": {"r²SCAN": 1.54, "PBEsol": 1.48, "LAK": 1.56}, "added_resistance_fOhm_m2": {"r²SCAN": 0.26, "PBEsol": 0.26, "LAK": 0.26}, "added_as_percent_of_the_clean": {"r²SCAN": 17, "PBEsol": 18, "LAK": 17}, "agreement": "All 3 methods with a value have it raise the resistance, by 17% to 18%.", "in_r²SCAN": {"guest's_neighbours_within_1.25_times_its_shortest_bonds_A": {"Al": [2.82, 2.89, 2.9, 2.9, 2.92, 2.92, 2.95, 3.03], "Sc": [3.01, 3.01, 3.16, 3.17]}, "widening_over_the_clean_boundary_A": 0.11, "grains'_slide_from_the_start_A": 0.04, "largest_change_in_a_distance_under_3.5_A_from_the_start_A": 0.07, "guest's_Bader_charge_e": "left out, as the program doubted its basins"}, "notes_on_the_results": {"doubts": ["In r²SCAN and PBEsol and LAK this cell or the clean one lacks the second, refined self-consistent run, so their difference is less sure."]}}], "the_boundary": {"about": "In r²SCAN, for the clean boundary in the periodic bicrystal. A bond joins unlike atoms within 3.61 Å. An atom is disturbed if its neighbours lie, as a root mean square, over a tenth of the shortest bond from their places in either grain.", "lattice_constants_A": [4.087, 4.087, 4.087], "energy_J_m2": 0.9, "excess_volume_A3_per_A2": 0.41, "repeat's_area_A2": 37.3, "the_boundary's_plane_is": "a glide plane", "disturbed_atoms_per_nm2": 26.8, "net_bonds_missing_per_nm2": 0.0, "shortest_distances_A": {"bicrystal": {"Al–Al": 2.56, "Al–Sc": 2.85, "Sc–Sc": 4.0}, "bulk": {"Al–Al": 2.89, "Al–Sc": 2.89, "Sc–Sc": 4.09}}}, "structure_at_2.68_guests_per_nm2": {"guest's_place_among_the_atoms_between_counted_from_0": 15, "repeat_in_the_plane_A": [[4.0866, 0.0, 0.0], [0.0, 9.1379, 0.0]], "lower_crystal": {"fills_the_heights_below_A": 3.396, "vectors_A": [[4.0866, 0.0, 0.0], [0.0, 9.1379, 0.0], [0.0, -3.6552, 1.8276]], "atoms_A": [["Sc", 0.001, 6.856, 6.594], ["Al", 2.044, 5.029, 7.508], ["Al", 2.044, 7.77, 8.422], ["Al", 0.001, 5.942, 9.335]]}, "atoms_between_A": [["Al", 0.001, 7.767, 3.859], ["Al", 2.044, 3.204, 3.867], ["Al", 2.044, 5.939, 4.778], ["Sc", 0.001, 1.381, 4.768], ["Al", 0.001, 4.12, 5.7], ["Al", 2.044, 8.682, 5.673], ["Al", 2.044, 2.298, 6.596], ["Sc", 0.001, 6.851, 6.609], ["Al", 0.001, 0.461, 7.506], ["Al", 2.044, 5.026, 7.545], ["Al", 2.044, 7.777, 8.404], ["Sc", 0.001, 3.172, 8.429], ["Al", 2.044, 1.373, 9.33], ["Al", 0.001, 5.937, 9.416], ["Sc", 0.001, 8.702, 10.224], ["Mg", 2.044, 4.107, 10.43], ["Al", 2.045, 6.863, 11.006], ["Al", 0.001, 2.261, 11.351], ["Al", 2.045, 0.516, 11.972], ["Sc", 0.001, 5.364, 12.494], ["Al", 2.045, 2.993, 13.096], ["Al", 2.045, 7.585, 13.514], ["Sc", 0.002, 0.615, 14.133], ["Al", 2.045, 5.104, 14.56], ["Al", 0.002, 6.843, 15.228], ["Al", 2.045, 2.171, 15.538], ["Al", 2.045, 8.639, 16.147], ["Sc", 0.002, 4.077, 16.254], ["Al", 0.002, 1.301, 17.107], ["Al", 2.045, 5.899, 17.172], ["Sc", 0.002, 7.714, 18.036], ["Al", 2.045, 3.165, 18.091], ["Al", 2.045, 0.408, 18.945], ["Al", 0.002, 4.981, 18.977], ["Sc", 0.002, 2.228, 19.879], ["Al", 2.045, 6.822, 19.887], ["Al", 0.002, 8.637, 20.786], ["Al", 2.045, 4.062, 20.815], ["Al", 2.045, 1.321, 21.711], ["Sc", 0.002, 5.898, 21.715], ["Al", 0.002, 3.149, 22.629], ["Al", 2.045, 7.724, 22.617]], "upper_crystal": {"fills_the_heights_above_A": 23.088, "vectors_A": [[-4.0866, 0.0, 0.0], [0.0, -9.1379, 0.0], [0.0, 3.6552, 1.8276]], "atoms_A": [["Sc", 4.088, 7.721, 18.062], ["Al", 2.045, 9.549, 18.976], ["Al", 2.045, 6.808, 19.89], ["Al", 4.088, 8.635, 20.803]]}}, "run_times": ["r²SCAN relaxation between two leads, in our DFT code (74 atoms): 8 s on one H200.", "r²SCAN relaxation of a bicrystal and its third vector, in our DFT code (168 atoms): 73 s on 32 vCPUs (AMD EPYC).", "r²SCAN relaxation of a bicrystal and its third vector, in our DFT code (168 atoms): 9 s on one H200.", "r²SCAN relaxation between two leads, in our DFT code, 2 runs (74 to 222 atoms): 59 to 347 s each on 32 vCPUs (AMD EPYC 9755).", "r²SCAN transmission in our DFT code, 2 runs (106 to 318 atoms): 87 to 374 s each on one H100.", "PBEsol transmission in our DFT code, 2 runs (106 to 318 atoms): 85 to 342 s each on one H100.", "LAK transmission in our DFT code, 2 runs (106 to 318 atoms): 125 to 628 s each on one H100.", "r²SCAN transmission in our DFT code (106 atoms): 943 s on 32 vCPUs (Intel Xeon).", "PBEsol transmission in our DFT code (106 atoms): 257 s on 32 vCPUs (AMD EPYC).", "LAK transmission in our DFT code (106 atoms): 768 s on 32 vCPUs (AMD EPYC).", "r²SCAN relaxation of a bicrystal and its third vector, in our DFT code, 2 runs (56 atoms): 24 to 45 s each on 16 vCPUs (AMD EPYC, Intel Xeon 6975P-C)."]}